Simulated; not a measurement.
{"subject": "Diffusion of one Cu adatom on Pt(111) under 1.5% of biaxial compression", "series": ["Adatoms on Pt(111) under 1.5% of biaxial compression, in which the adatom changes", "Cu adatoms on Pt(111), under strain, in which the biaxial strain changes"], "substrate": "The cell has Pt₆₄ and one adatom, in 10.94 × 10.94 Å at 60°, and is 22.3 Å high. It was cut from the fcc crystal (a = 3.926 Å in r²SCAN+rVV10), with close-packed rows along x, and its lowest 32 atoms are held. The clean slab was relaxed in each semilocal method, also from one random shake, which found nothing lower by over 0.02 eV. No other reconstruction was tried, whatever the real face does.", "method": {"r²SCAN+rVV10": "Plane-wave PAW in the DFT code, with a cutoff of 570 eV (the middle of a smooth one), 3 × 3 k-points centred on Γ, Gaussian smearing of 0.15 eV extrapolated to zero, and a dipole correction. Sites and saddles were run without spin, unless a test of each found a lower magnetic state. Each site and saddle is converged to 0.03 eV/Å on DFT's own forces, and each saddle's DFT curvature along its path is negative or nearly zero, unless a doubt says otherwise. Forces had an SCF tolerance of 1e-6 eV an atom, which is looser than the default. Each energy had the default, and the program's search for lower electronic states.", "PBEsol": "Converged in the same way at its own lattice constant (-0.2%), with a cutoff of 420 eV. Its points began at r²SCAN+rVV10's, and it had no search of its own for other sites or paths.", "RPBE": "Converged in the same way at its own lattice constant (+1.7%), with a cutoff of 420 eV. Its points began at r²SCAN+rVV10's, and it had no search of its own for other sites or paths.", "search": "The learned potential PET-MAD-S v1.6.0, corrected to this case's 11 r²SCAN+rVV10 points, proposed the structures. From 6 unlike places it found 2 sites and traced 2 paths between sites, and 4 exchanges with one surface atom, of which DFT followed the lowest if it came within about 0.6 eV of the hops. Every energy here is DFT's, but which sites a saddle joins, and the stability of each point in other directions, rest on that corrected potential. An exchange that DFT didn't follow can still end far below the adatom's lowest site.", "left_out": "The energies have no zero-point or thermal part, and no spin–orbit coupling. The cell is neutral, and the surface has no defects but those named."}, "known_errors": ["No measurement on a strained, capped, alloyed or partly covered metal was compared. Against 87 measured barriers on flat faces, mostly of metals, r²SCAN+rVV10's median error is 26% (0.08 eV), more often too high than too low, which misses our mark of 20%. Between cases that share an adatom or a substrate and differ by over 0.1 eV, it has the right order in 169 of 186 pairs, with a mean error of 47% of the mean difference. The measurements have errors too, and those of different laboratories sometimes differ severalfold. On the 67 that all three have, the median errors are 25% in r²SCAN+rVV10, 26% in PBEsol and 19% in RPBE.", "Against 26 measured adsorption energies of metal atoms, nearly all on metals, r²SCAN+rVV10's median error is 26% (0.53 eV; always guessing the measured median gives 15%), and it binds too strongly in 21. That misses our mark of 10%.", "A harder search from other starts, begun on another potential, was made for 24 random cases of this sort. It changed none of 31 barriers by over 0.03 eV, and 2 more had a value in only one of the searches. Rearranged structures are only met by chance, and it met one over 0.1 eV below the usual search's lowest in 1 of those cases. In one its lowest site was 1.6 eV (20%) higher.", "In 15 random cases on flat metals, two more layers with a finer k-mesh and more vacuum changed barriers by a mean of 0.01 eV (2% of their mean size) and at most 0.03 eV, and adsorption energies by a mean of 0.04 eV (1% or less of their mean size) and at most 0.14 eV. In 1 case the larger cell gave no barrier. In one more the two cells' lowest sites were unlike structures, 2.8 eV apart.", "In 11 random cases on flat metals, a wider cell changed barriers by a mean of 0.01 eV (3% of their mean size) and at most 0.07 eV, and adsorption energies by a mean of 0.04 eV (1% of their mean size) and at most 0.11 eV. In one more the two cells' lowest sites were unlike structures, 1.1 eV apart."], "meanings": "An adsorption energy is from the clean slab and the free atom, and is negative where the atom binds. A barrier for hopping is the highest saddle on the lowest route that was found from the adatom's lowest site to a copy of it, less that site's energy. A structure counts as rearranged, and not as a site, if an atom of the slab has left its place, or if the adatom lies over 2 Å below where it would touch the slab from above (by covalent radii).", "doubts": ["Some of these results are doubtful; see the notes after them."], "energies_eV": {"barrier for hopping, in the easiest direction": {"r²SCAN+rVV10": 0.183, "PBEsol": 0.182, "RPBE": 0.154}, "adsorption energy": {"r²SCAN+rVV10": -3.657, "PBEsol": -3.531, "RPBE": -2.725}}, "agreement_between_methods": ["The barrier for hopping spans 0.029 eV among these 3 methods, or 17% of their mean size.", "The adsorption energy spans 0.932 eV among these 3 methods, or 28% of their mean size.", "They agree on the sign of each energy that more than one of them gives."], "rates_per_second": {"about": "At 25, 100, 250 and 400 °C, for crossing one copy of that saddle from the site that its barrier counts from, by transition-state theory with no tunnelling or recrossing. Every method takes r²SCAN+rVV10's prefactors, which treat the adatom alone, on a held slab, as a quantum harmonic oscillator. The prefactors haven't been checked against measurements, and an error of 0.1 eV in a barrier changes a rate 49-fold at 25 °C and 5.6-fold at 400 °C.", "hopping, in the easiest direction": {"prefactor": "2.5e12, 2.5e12, 2.5e12, 2.5e12 (from vibrations of 3.3, 3.3 and 6.3 THz at the site, and 4.2 and 6.3 THz across the saddle)", "note": "The barrier is under 3 kT from 400 °C in RPBE. The motion is then no longer by separate hops, and the rate is only a scale.", "r²SCAN+rVV10": "2.0e9, 8.4e9, 4.3e10, 1.1e11", "PBEsol": "2.1e9, 8.7e9, 4.4e10, 1.1e11", "RPBE": "6.2e9, 2.1e10, 8.2e10, 1.8e11", "fastest_over_slowest": "3.1, 2.5, 1.9, 1.6"}}, "routes_in_r²SCAN+rVV10": {"barrier for hopping, in the easiest direction": "Routes of this height span the whole plane. On the corrected potential one of them has 2 moves, of 1.6 and 1.6 Å, and advances by (2.7, 0.0) Å."}, "sites_and_saddles_in_r²SCAN+rVV10": {"lowest site": {"place": "an fcc hollow (above no atom of the second layer)", "nearest_neighbours_A": "3 Pt at 2.47", "height_over_the_clean_slab's_outermost_atom_A": 1.86, "most_displaced_atom_of_the_slab": "Pt, by 0.06 Å", "adatom's_Bader_charge_e": 0.4, "adatom's_Hirshfeld_moment_muB": 0.0, "change_in_the_work_function_eV": -0.62, "atoms_around_the_adatom_A": "Cu 0.00 0.00 0.00; Pt -1.41 -0.82 -1.85; Pt 0.00 1.63 -1.85; Pt 1.41 -0.82 -1.85; Pt 2.74 1.58 -1.86; Pt 0.00 -3.16 -1.86; Pt -2.74 1.58 -1.86"}, "saddle of the hop": {"energy_over_the_lowest_site_eV": 0.183, "place": "a bridge", "nearest_neighbours_A": "2 Pt at 2.41", "height_over_the_clean_slab's_outermost_atom_A": 1.88, "most_displaced_atom_of_the_slab": "Pt, by 0.09 Å", "adatom's_Bader_charge_e": 0.41, "adatom's_Hirshfeld_moment_muB": 0.0, "change_in_the_work_function_eV": -0.62, "adatom's_rough_share_of_the_motion_along_the_path": 0.93, "atoms_around_the_adatom_A": "Cu 0.00 0.00 0.00; Pt -0.68 -1.28 -1.92; Pt 0.77 1.23 -1.92; Pt -1.99 1.15 -1.81; Pt 2.08 -1.20 -1.82; Pt -3.39 -1.22 -1.88; Pt -0.64 3.55 -1.88; Pt 0.73 -3.59 -1.89; Pt 3.48 1.16 -1.89"}, "other site 1": {"energy_over_the_lowest_site_eV": 0.063, "place": "an hcp hollow (above an atom of the second layer)", "nearest_neighbours_A": "3 Pt at 2.48", "height_over_the_clean_slab's_outermost_atom_A": 1.89, "most_displaced_atom_of_the_slab": "Pt, by 0.05 Å", "adatom's_Bader_charge_e": 0.41, "adatom's_Hirshfeld_moment_muB": 0.0, "change_in_the_work_function_eV": -0.61, "atoms_around_the_adatom_A": "Cu 0.00 0.00 0.00; Pt 0.00 -1.62 -1.87; Pt -1.41 0.81 -1.87; Pt 1.41 0.81 -1.87; Pt 2.74 -1.58 -1.88; Pt -2.74 -1.58 -1.88; Pt 0.00 3.17 -1.88; Pt 0.00 0.00 -4.19"}}, "clean_surface": {"work_function_eV": {"r²SCAN+rVV10": 5.85, "PBEsol": 5.82, "RPBE": 5.57}, "top_layer's_d_band_centre_from_the_Fermi_level_eV": {"r²SCAN+rVV10": {"Pt": -2.41}}}, "free_atom": {"moment_muB": {"r²SCAN+rVV10": 1.0, "PBEsol": 1.0, "RPBE": 1.0}}, "notes_on_the_results": {"doubts": ["For the lowest site, saddle of the hop, other site 1 and clean slab, the program warned in r²SCAN+rVV10 that it couldn't rule out a lower magnetic state."]}, "run_times": ["r²SCAN+rVV10 relaxation of a bulk metal in the DFT code (1 atoms): 10 s on 8 vCPUs (AMD EPYC).", "r²SCAN+rVV10 relaxation of a clean slab (64 atoms): 1,061 s on 16 vCPUs (AMD EPYC).", "search for sites and paths on the learned potential PET-MAD-S v1.6.0 (65 atoms): 558 s on 8 vCPUs (AMD EPYC).", "r²SCAN+rVV10 single points that steer the search in the DFT code, 2 runs (65 atoms): 16 to 22 s each on one H100.", "search for sites and paths on the learned potential PET-MAD-S v1.6.0, corrected to the DFT points so far, 3 runs (65 atoms): 65 to 219 s each on 8 vCPUs (Intel Xeon).", "r²SCAN+rVV10 points that settle a minimum, and its search for lower states, in the DFT code, 2 runs (65 atoms): 76 to 78 s each on one H100.", "r²SCAN+rVV10 points that settle a saddle, and its search for lower states, in the DFT code (65 atoms): 115 s on one H100.", "r²SCAN+rVV10 single point of a clean slab, with the search for lower states, in the DFT code (64 atoms): 2,385 s on 16 vCPUs (Intel Xeon 6975P-C).", "r²SCAN+rVV10 states of a free atom in the DFT code (1 atoms): 40 s on 8 vCPUs (AMD EPYC).", "r²SCAN+rVV10 single points for the adatom's vibrations in the DFT code, 2 runs (65 atoms): 27 to 40 s each on one H100.", "PBEsol relaxation of a bulk metal in the DFT code (1 atoms): 7 s on 8 vCPUs (AMD EPYC).", "PBEsol relaxation of a clean slab, 2 runs (64 atoms): 53 to 374 s each on 16 vCPUs (AMD EPYC).", "PBEsol single point of a clean slab, with the search for lower states, in the DFT code (64 atoms): 192 s on 16 vCPUs (AMD EPYC).", "PBEsol states of a free atom in the DFT code (1 atoms): 11 s on 8 vCPUs (AMD EPYC).", "PBEsol points that settle a minimum, and its search for lower states, in the DFT code, 2 runs (65 atoms): 24 to 29 s each on one H100.", "PBEsol points that settle a saddle, and its search for lower states, in the DFT code (65 atoms): 32 s on one H100.", "RPBE relaxation of a bulk metal in the DFT code (1 atoms): 8 s on 8 vCPUs (AMD EPYC).", "RPBE relaxation of a clean slab, 2 runs (64 atoms): 25 to 368 s each on 16 vCPUs (AMD EPYC, Intel Xeon).", "RPBE single point of a clean slab, with the search for lower states, in the DFT code (64 atoms): 284 s on 16 vCPUs (Intel Xeon).", "RPBE states of a free atom in the DFT code (1 atoms): 11 s on 8 vCPUs (AMD EPYC).", "RPBE points that settle a minimum, and its search for lower states, in the DFT code, 2 runs (65 atoms): 26 to 51 s each on one H100.", "RPBE points that settle a saddle, and its search for lower states, in the DFT code (65 atoms): 41 s on one H100."]}